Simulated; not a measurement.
{"formula": "Y4InSe3", "space_group": "Cmmm", "property": "Bader charges", "method": {"name": "r²SCAN+rVV10, with Bader's analysis of the density", "program": "our DFT code", "known_error": "In our tests on over 100 crystals, our DFT code's and VASP's mean charges of an element differed by 0.01 e in the median, and by about 0.3 e at most, in perchlorates, where our DFT code's match a calculation with all the electrons."}, "notes": ["Sites are numbered by element in the order of the structure's list, and are given only where an element's atoms differ by 0.05 e or more.", "A Bader charge is not an oxidation state: in a salt it's usually smaller, and in an alloy it also counts how the atoms share the space.", "Our own script averages the atoms' charges, and gives any maximum of the density on a bond between two like atoms of a non-metal or metalloid to those atoms.", "Electrons between the atoms, as in an electride, count as an atom's unless the density has a maximum there."], "caution": "The crystal's structure or ground state is in some doubt; see the notes after the results.", "values": {"mean_charges_e": {"Y": 1.68, "In": -1.94, "Se": -1.59}, "charges_of_unlike_sites_e": {"Y1": 1.65, "Y2": 1.71}, "mean_basin_volumes_Å3": {"In": 38.1, "Y": 16.6, "Se": 32.4}}, "structure": {"cell": {"a": 8.471, "b": 11.785, "c": 4.04}, "sites": [["In", "2a", 0, 0, 0], ["Y", "4h", 0.2568, 0, 0.5], ["Y", "4i", 0, 0.2499, 0], ["Se", "2b", 0.5, 0, 0], ["Se", "4f", 0.25, 0.25, 0.5]], "relaxed_in": "r²SCAN+rVV10", "starting_structure": "a guess, made by putting other elements into a known structure and scaling its cell"}, "ground_state": {"method": "r²SCAN+rVV10", "program": "our DFT code", "energy_above_hull_meV_per_atom": 31, "magnetic_order": "none"}, "notes_on_the_results": {"notes": ["The remaining notes are on the crystal's structure and ground state.", "The crystal lies 31 meV per atom above another structure of this formula, one from Alexandria in space group I4/mmm."]}, "run_times": {"this_property": ["Our DFT code, r²SCAN+rVV10 single point with Bader charges (8 atoms, 432 k-points): 47 s on 4 vCPUs (Intel Xeon)."]}}